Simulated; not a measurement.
{"formula": "Ca2BN2Cl", "space_group": "Pnma", "property": "orbital make-up of the electronic states", "method": {"name": "r²SCAN, with Löwdin's projections of the states", "program": "our DFT code", "known_error": "In our tests on 61 crystals, our DFT code and VASP agreed within 0.05 eV on a centre and 1 point on a share nine times in ten, but another choice of orbitals often changes a share by 10 to 60% of itself, and typically moves a centre by 0.1 eV, or by 0.3 for an early metal's d and 0.7 for a metal's p."}, "notes": ["Our DFT code projects the states on free atoms' orbitals, made orthogonal by Löwdin's method, and our own script averages over energy, so counts and shares are approximate.", "A shell's centre is the mean energy of the middle 80% of its filled states, over all its element's atoms, and its marks are the means around their 10% and 90% points. Its count includes its share of the bonds, so a formally empty shell has one too.", "What a shell has below the lowest energy that is counted, as in the 2s bands of N, O and F, is left out, so its count can be short.", "Energies are from the valence-band top, and states are counted down to −12 eV. A shell may have gaps between its marks, so its centre is a mean and needn't be a level. Weight in a distant band can pull a mark far out, and the centre too.", "The shares of the highest filled and the lowest empty state are means over any states that are degenerate with them. Those within 0.3 eV can differ, since a flatter band nearby can outweigh that state.", "The empty d shell of Ca is projected on for the shares, and not for the counts.", "The d shell of Ca is wide enough to take in part of the neighbours' states, so its weight in the filled states can be too high.", "The remaining notes are on the crystal's structure and ground state.", "The gap in r²SCAN is typically 20 to 30% too narrow, by our tests."], "caution": "Some of these results are doubtful; see the notes after them.", "structure": {"cell": {"a": 11.639, "b": 3.889, "c": 8.989}, "sites": [["Ca", "4c", 0.0898, 0.25, 0.1091], ["Ca", "4c", 0.17, 0.25, 0.5502], ["B", "4c", 0.3346, 0.25, 0.3185], ["N", "4c", 0.2871, 0.25, 0.1837], ["N", "4c", 0.3775, 0.25, 0.4575], ["Cl", "4c", 0.4387, 0.25, 0.8471]], "relaxed_in": "r²SCAN", "starting_structure": "a measured one from the Crystallography Open Database"}, "values": {"filled_shells": {"B 2p": {"electrons_per_atom": 1.5, "centre_eV": -2.56, "lower_mark_eV": -3.8, "upper_mark_eV": -2.1}, "N 2p": {"electrons_per_atom": 4.5, "centre_eV": -1.84, "lower_mark_eV": -3.8, "upper_mark_eV": -0.2}, "Cl 3p": {"electrons_per_atom": 5.7, "centre_eV": -3.6, "lower_mark_eV": -4.3, "upper_mark_eV": -2.6}}, "shares_within_0.3_eV_of_the_valence_band_top_percent": {"N 2p": 85, "Ca 3d": 11, "Cl 3p": 1, "the rest": 3}, "shares_within_0.3_eV_of_the_conduction_band_bottom_percent": {"Ca 3d": 16, "N 2p": 3, "Cl 3p": 1, "the rest": 80}, "shares_of_the_highest_filled_state_percent": {"N 2p": 88, "Ca 3d": 7, "Cl 3p": 2, "the rest": 2}, "shares_of_the_lowest_empty_state_percent": {"Ca 3d": 13, "N 2p": 2, "the rest": 85}}, "ground_state": {"method": "r²SCAN", "program": "our DFT code", "energy_above_hull_meV_per_atom": 0, "magnetic_order": "none"}, "notes_on_the_results": {"notes": ["The rest of the states lies in shells that aren't named, such as most elements' outer s, or in no orbital, as between the atoms. At the conduction-band bottom it is so large that the named shells are a poor description. Most metals' empty p shells aren't projected on, so their neighbours' counts and shares take in part of that weight."]}, "run_times": {"this_property": ["Our DFT code, r²SCAN single point with density of states, 2 runs (24 atoms, 63 k-points, 490-point k-mesh for the density of states): 39 to 63 s each on 16 vCPUs.", "Of these, the runs added for the analysis of the shells (methods run: r²SCAN) used 17 vCPU-minutes.", "Of these, the runs added for the analysis of the band edges (methods run: r²SCAN) used 10 vCPU-minutes.", "A calculation may also rest on runs that weren't added for it."]}}